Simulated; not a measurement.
{"material": "amorphous SiO₂/largely crystalline HfO₂ with an oxide layer of 75% Y and 25% Nb", "family": "dipole layers between amorphous silica and largely crystalline hafnia", "design": {"dopant": "Nb", "codopant": "Y", "share": 75}, "added_cations_1e14_per_cm2": {"Nb": 1.81, "Y": 5.44}, "method": "Learned potentials made this structure. NEP89 quenched the two films, and PET-MAD relaxed them, and then, with every mass set to 25 u, melted the middle of the stack at 5000 K, held it at 3200 K for 4.5 ps, cooled it to 1400 K in 9 ps and then to 100 K, and relaxed it. r²SCAN at 500 eV (PAW, Γ point, dipole correction) then relaxed it for up to 12 steps, towards 0.12 eV/Å. Atoms tagged 0 stayed where the potentials put them, and those tagged 2 moved as one body. The undoped stacks' and crystalline oxides' values were calculated beforehand in the DFT code, with the same PAW files. A threshold shift is the vacuum step of a blank, which is the same stack with a layer of HfO₂, less this stack's.", "check_against_measurements": "This method missed its check: for six elements, differences between mean shifts were 0.32 V off, where 0.25 was allowed and predicting no change gives 0.44. That supports a large change's direction, and not its size. The other quantities are unchecked. No measured shift was compared for Nb. Measured with Y alone, in other stacks: −0.14 V for 0.1 nm of its oxide, and −0.22 V for 0.7 nm (Zheng et al., IEEE Transactions on Electron Devices, 2022).", "limits": "There is no silicon channel, gate metal or fixed charge, and the layer was put at the interface by hand. The potentials have no explicit long-range electrostatics. PET-MAD's energies favour large dipoles more than r²SCAN's do, so it probably exaggerates differences between layers. The slab's free faces can set its gap. The melt's height is fixed by an assumed volume for each oxide, which the added thickness mostly repeats.", "note": "This is one small glass. Its step scatters from glass to glass by 0.6 to 1.2 V, depending on the layer, so only the mean of many is a prediction. A state's shares are as the DFT code divides it among the atoms, and another division would give other shares.", "zero_of_the_shifts": "The blank only adds HfO₂ to HfO₂, which should shift nothing, yet its vacuum step lies 0.26 ± 0.05 V from that of the stack with no layer, for an unknown cause. So the zero of these shifts is unsure by about that much, and those from the blank were mostly more negative than the measured ones.", "threshold_shift_of_all_cells_V": {"mean": -0.374, "standard_error": 0.071, "cells": 128, "mean_from_the_stack_with_no_layer": -0.109}, "r2SCAN": {"vacuum_step_hafnia_less_silica_eV": -0.862, "slab_gap_eV": 3.382, "highest_filled_state_shares": {"Si": 0.03, "O": 0.95, "Hf": 0.0, "Nb": 0.0, "Y": 0.02}, "lowest_empty_state_shares": {"Si": 0.0, "O": 0.31, "Hf": 0.05, "Nb": 0.63, "Y": 0.02}, "threshold_shift_V": -0.666, "largest_force_left_eV_per_angstrom": 0.702, "dopants": {"Nb": {"effective_coordination_number": 5.95, "oxygen_bond_angstrom": 2.005, "share_of_its_oxygens_on_Si": 0.0, "share_of_its_oxygens_on_Hf": 0.73}, "Y": {"effective_coordination_number": 4.84, "oxygen_bond_angstrom": 2.251, "share_of_its_oxygens_on_Si": 0.36, "share_of_its_oxygens_on_Hf": 0.52}}, "Si_O_Si_bridges": 44, "oxygens_on_one_Si": 8, "O_O_bonds": 0}, "structure_from_the_learned_potentials": {"cell_angstrom": [10.5, 10.5, 30.0], "elements": "Si O O O O O O O O O Si O Si O O Si Si Si O O O O Si O O O O O Si O O Si O O O Si Si O O O O O O O O Si O Si O O Si Si Si O Si Si Si Si O O Si O O Si O O O Si O O Si O O O Hf Hf Hf O O Hf Hf O O O O Hf O O O Hf O O Hf O O O Hf O O Hf Hf Hf O Hf O O O O Hf O Hf O O O Hf Hf O O O O Hf O Hf O Hf O O O O Hf O O O O O O O Hf O O O O Hf Hf Nb Y Y Y O O O O O Y Nb O O O Y O O O O O Y O", "tags": "1011111110001011000010010010010011111100010010001011111110001100110001112112111111112222111212121212212112212222211121222121221212221121112112221111111111111111111111", "positions_angstrom": [[0.864, 6.314, 15.93], [1.604, 3.578, 8.88], [8.959, 1.643, 9.874], [0.936, 5.735, 10.6], [6.36, 4.829, 13.094], [8.438, 9.627, 10.098], [7.688, 3.014, 11.725], [5.906, 4.623, 10.47], [5.436, 9.897, 10.938], [5.848, 6.997, 9.243], [1.526, 3.075, 7.347], [8.261, 9.441, 5.616], [9.15, 2.515, 11.196], [1.726, 1.472, 7.282], [1.115, 4.779, 15.416], [0.686, 7.187, 11.258], [8.939, 3.014, 6.262], [4.393, 4.19, 7.289], [9.164, 0.213, 7.739], [5.529, 4.785, 6.231], [1.226, 6.207, 17.538], [5.599, 0.946, 6.445], [9.341, 0.075, 6.121], [9.757, 7.725, 11.946], [7.541, 5.536, 7.8], [2.897, 3.779, 6.684], [2.333, 1.531, 12.445], [0.413, 10.182, 5.86], [8.28, 0.438, 9.06], [1.904, 7.427, 12.299], [4.138, 5.215, 8.522], [7.196, 8.347, 6.248], [2.504, 3.682, 11.174], [9.905, 6.947, 15.567], [0.859, 0.271, 10.536], [0.92, 0.726, 12.124], [1.482, 9.493, 9.719], [4.877, 2.827, 12.087], [1.435, 9.415, 8.1], [3.192, 10.084, 6.211], [8.231, 4.339, 5.559], [10.066, 1.729, 12.361], [5.116, 2.912, 7.985], [6.744, 0.899, 8.774], [8.343, 6.963, 10.021], [7.1, 5.345, 6.241], [7.702, 2.66, 7.286], [7.386, 6.855, 8.744], [2.977, 9.351, 10.319], [7.171, 6.848, 5.56], [1.189, 4.162, 10.342], [4.933, 5.764, 9.827], [3.417, 2.372, 11.51], [10.211, 3.665, 10.807], [4.219, 10.342, 10.0], [8.456, 8.252, 11.021], [5.774, 9.117, 12.322], [1.708, 10.411, 6.843], [7.702, 8.119, 7.778], [9.097, 1.572, 5.47], [6.21, 3.825, 11.884], [3.544, 5.857, 13.572], [4.488, 10.1, 8.44], [6.295, 1.896, 7.583], [0.678, 8.15, 9.983], [3.757, 1.381, 10.256], [5.653, 8.899, 6.266], [4.717, 10.113, 6.831], [10.487, 3.394, 6.773], [0.838, 10.005, 13.131], [3.46, 6.877, 12.36], [3.852, 6.305, 10.883], [4.7, 5.909, 24.529], [6.489, 3.582, 18.716], [5.426, 5.946, 18.72], [6.138, 9.412, 23.003], [3.028, 7.819, 17.355], [6.371, 5.816, 20.581], [9.116, 0.649, 18.685], [10.346, 2.456, 19.007], [0.002, 5.797, 19.206], [7.204, 1.479, 16.385], [6.43, 2.359, 20.915], [6.807, 7.788, 18.695], [2.258, 5.911, 24.478], [0.888, 2.412, 22.997], [9.95, 9.411, 24.529], [5.024, 0.662, 22.711], [1.205, 5.716, 20.762], [5.032, 2.093, 19.263], [8.915, 2.378, 20.5], [10.273, 7.662, 22.715], [7.785, 0.639, 20.398], [5.025, 7.66, 22.716], [1.132, 0.803, 18.844], [10.274, 4.162, 22.713], [6.797, 3.55, 16.6], [2.258, 2.412, 24.471], [8.091, 9.47, 16.183], [8.804, 4.16, 24.106], [6.141, 2.411, 23.008], [7.756, 4.102, 20.363], [9.95, 5.911, 24.529], [7.969, 7.662, 20.411], [6.436, 9.319, 20.857], [5.024, 4.16, 22.715], [2.3, 0.659, 22.516], [9.548, 7.6, 18.78], [0.889, 5.912, 23.003], [2.258, 9.415, 24.476], [3.552, 4.159, 24.104], [7.509, 2.414, 24.485], [7.552, 4.157, 22.522], [9.759, 0.842, 14.982], [2.469, 4.085, 20.434], [5.292, 9.253, 19.108], [7.552, 0.667, 22.522], [1.642, 8.552, 18.609], [7.551, 7.661, 22.521], [4.699, 9.41, 24.527], [3.552, 0.66, 24.101], [1.078, 2.478, 20.851], [6.138, 5.91, 23.005], [4.19, 7.542, 19.144], [3.553, 7.66, 24.105], [7.509, 9.415, 24.476], [8.994, 9.418, 20.432], [2.302, 4.163, 22.517], [1.026, 9.672, 20.815], [8.803, 7.661, 24.105], [9.952, 2.41, 24.526], [10.273, 0.661, 22.711], [10.454, 9.747, 17.031], [6.345, 7.707, 15.377], [4.699, 2.409, 24.53], [3.614, 2.418, 20.661], [5.086, 3.912, 15.771], [2.303, 0.746, 20.469], [7.509, 5.912, 24.478], [3.948, 4.637, 19.172], [8.929, 5.901, 20.653], [2.301, 7.661, 22.521], [0.889, 9.411, 23.001], [8.804, 0.661, 24.106], [8.942, 0.657, 16.645], [7.992, 7.297, 16.699], [6.011, 9.848, 15.578], [0.116, 9.102, 14.852], [6.761, 5.573, 17.212], [1.356, 3.893, 18.725], [3.976, 2.296, 17.667], [9.237, 4.271, 18.822], [1.841, 7.642, 15.588], [3.086, 4.121, 17.005], [0.111, 9.49, 19.019], [10.014, 2.385, 16.975], [8.265, 4.031, 15.387], [4.0, 0.111, 19.711], [5.354, 5.856, 14.655], [5.86, 10.142, 13.539], [4.608, 8.021, 12.679], [7.223, 8.371, 12.07], [4.05, 6.143, 16.935], [4.451, 9.254, 17.138], [10.048, 3.148, 14.916], [6.406, 0.548, 18.884]]}, "structure_after_r2SCAN": {"cell_angstrom": [10.5, 10.5, 30.0], "elements": "Si O O O O O O O O O Si O Si O O Si Si Si O O O O Si O O O O O Si O O Si O O O Si Si O O O O O O O O Si O Si O O Si Si Si O Si Si Si Si O O Si O O Si O O O Si O O Si O O O Hf Hf Hf O O Hf Hf O O O O Hf O O O Hf O O Hf O O O Hf O O Hf Hf Hf O Hf O O O O Hf O Hf O O O Hf Hf O O O O Hf O Hf O Hf O O O O Hf O O O O O O O Hf O O O O Hf Hf Nb Y Y Y O O O O O Y Nb O O O Y O O O O O Y O", "tags": "1011111110001011000010010010010011111100010010001011111110001100110001112112111111112222111212121212212112212222211121222121221212221121112112221111111111111111111111", "positions_angstrom": [[0.507, 5.51, 15.588], [1.604, 3.578, 8.88], [9.015, 1.62, 9.85], [0.882, 5.694, 10.594], [6.375, 4.698, 13.09], [8.424, 9.624, 10.097], [7.707, 2.956, 11.658], [5.887, 4.635, 10.477], [5.415, 9.956, 10.964], [5.848, 6.997, 9.243], [1.526, 3.075, 7.347], [8.261, 9.441, 5.616], [9.177, 2.452, 11.193], [1.726, 1.472, 7.282], [0.764, 3.975, 15.052], [0.639, 7.152, 11.213], [8.939, 3.014, 6.262], [4.393, 4.19, 7.289], [9.164, 0.213, 7.739], [5.529, 4.785, 6.231], [0.814, 5.311, 17.198], [5.599, 0.946, 6.445], [9.341, 0.075, 6.121], [9.743, 7.754, 11.957], [7.541, 5.536, 7.8], [2.897, 3.779, 6.684], [2.347, 1.538, 12.395], [0.413, 10.182, 5.86], [8.28, 0.438, 9.06], [1.82, 7.425, 12.294], [4.138, 5.215, 8.522], [7.196, 8.347, 6.248], [2.561, 3.703, 11.144], [9.605, 6.217, 15.16], [0.842, 0.175, 10.598], [0.983, 0.646, 12.166], [1.482, 9.451, 9.713], [4.906, 2.754, 12.019], [1.435, 9.415, 8.1], [3.192, 10.084, 6.211], [8.231, 4.339, 5.559], [10.047, 1.594, 12.381], [5.116, 2.912, 7.985], [6.744, 0.899, 8.774], [8.376, 6.955, 10.002], [7.1, 5.345, 6.241], [7.702, 2.66, 7.286], [7.386, 6.855, 8.744], [2.976, 9.321, 10.305], [7.171, 6.848, 5.56], [1.213, 4.13, 10.352], [4.92, 5.774, 9.82], [3.43, 2.362, 11.459], [10.289, 3.558, 10.861], [4.205, 10.338, 9.995], [8.411, 8.25, 11.002], [5.73, 9.085, 12.308], [1.708, 10.411, 6.843], [7.702, 8.119, 7.778], [9.097, 1.572, 5.47], [6.23, 3.762, 11.841], [3.461, 5.749, 13.384], [4.488, 10.1, 8.44], [6.295, 1.896, 7.583], [0.663, 8.104, 9.941], [3.706, 1.372, 10.193], [5.653, 8.899, 6.266], [4.717, 10.113, 6.831], [10.487, 3.394, 6.773], [0.988, 10.025, 13.289], [3.416, 6.88, 12.291], [3.789, 6.36, 10.795], [4.364, 4.94, 24.209], [6.133, 2.764, 18.39], [5.117, 5.008, 18.419], [5.803, 8.443, 22.682], [2.656, 6.882, 17.146], [6.028, 4.853, 20.31], [8.827, -0.265, 18.463], [10.027, 1.496, 18.712], [-0.348, 4.835, 18.872], [6.892, 0.704, 16.183], [6.086, 1.418, 20.576], [6.429, 6.776, 18.463], [1.922, 4.942, 24.158], [0.552, 1.442, 22.677], [9.615, 8.442, 24.209], [4.688, -0.307, 22.391], [0.855, 4.751, 20.43], [4.7, 1.171, 18.94], [8.575, 1.446, 20.21], [9.937, 6.692, 22.394], [7.442, -0.304, 20.081], [4.689, 6.691, 22.396], [0.816, -0.174, 18.502], [9.938, 3.193, 22.393], [6.486, 2.723, 16.264], [1.922, 1.442, 24.15], [7.4, 8.701, 16.724], [8.469, 3.19, 23.786], [5.806, 1.442, 22.687], [7.427, 3.153, 20.047], [9.615, 4.941, 24.209], [7.628, 6.689, 20.11], [6.102, 8.373, 20.557], [4.688, 3.191, 22.395], [1.964, -0.31, 22.195], [9.18, 6.65, 18.484], [0.554, 4.943, 22.683], [1.922, 8.446, 24.156], [3.216, 3.189, 23.783], [7.173, 1.444, 24.165], [7.216, 3.187, 22.202], [9.098, -0.289, 14.594], [2.127, 3.138, 20.104], [4.957, 8.294, 18.84], [7.216, -0.303, 22.202], [1.238, 7.598, 18.328], [7.215, 6.692, 22.201], [4.363, 8.441, 24.206], [3.216, -0.31, 23.781], [0.738, 1.516, 20.519], [5.803, 4.94, 22.685], [3.839, 6.584, 18.887], [3.217, 6.69, 23.784], [7.173, 8.445, 24.156], [8.64, 8.459, 20.126], [1.966, 3.193, 22.196], [0.652, 8.725, 20.494], [8.468, 6.691, 23.785], [9.617, 1.44, 24.206], [9.937, -0.309, 22.391], [10.051, 8.789, 16.64], [6.079, 7.104, 15.121], [4.364, 1.439, 24.209], [3.252, 1.458, 20.305], [4.768, 3.08, 15.439], [1.959, -0.222, 20.144], [7.173, 4.943, 24.158], [3.62, 3.67, 18.854], [8.596, 4.923, 20.324], [1.966, 6.691, 22.2], [0.553, 8.442, 22.681], [8.469, -0.309, 23.785], [8.578, -0.288, 16.373], [7.712, 6.549, 16.405], [5.588, 9.207, 15.552], [0.074, 8.398, 14.401], [6.409, 4.78, 16.81], [1.036, 2.953, 18.385], [3.7, 1.327, 17.293], [8.902, 3.288, 18.479], [1.557, 6.802, 15.326], [2.796, 3.164, 16.683], [-0.286, 8.556, 18.723], [9.775, 1.331, 16.642], [8.018, 3.175, 15.141], [3.67, -0.855, 19.452], [5.054, 5.241, 14.659], [5.9, 9.972, 13.6], [4.463, 8.087, 12.598], [7.135, 8.285, 11.977], [3.698, 5.22, 16.678], [4.016, 8.344, 16.917], [9.758, 2.267, 14.662], [6.042, -0.384, 18.583]]}, "run_times": ["melt and quench of 2 cells with the learned potential PET-MAD, 64 runs (166 atoms): 2,129 to 5,341 s each on 4 vCPUs (AMD EPYC, Intel Xeon).", "r²SCAN relaxation, 128 runs (166 atoms): 112 to 781 s each on 16 vCPUs (AMD EPYC, Intel Xeon).", "HSE06 single point, 4 runs (166 atoms): 390 to 720 s each on 16 vCPUs (AMD EPYC, Intel Xeon)."]}